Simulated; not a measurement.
{"material": "amorphous La₀.₈Al₀.₂O₁.₂₉N₀.₁₄ on GaN", "family": "amorphous insulators on GaN and silicon carbide", "design": {"channel": "GaN", "host": "La", "guest": "Al", "share": 0.2, "nitrogen": 0.1}, "what": "one cell of amorphous La₀.₈Al₀.₂O₁.₂₉N₀.₁₄", "formula": "Al8La32N6O51", "method": "Quenched from the melt with the learned potential PET-MAD, which also gave the vibrations, and relaxed with its cell in r²SCAN (our DFT code). The gap with vibrations is from one snapshot, so its difference from the gap at rest is noisy. A gap is at Γ. It passes over one filled level for every 20 anions, and up to as many empty ones that are spread over fewer than ten atoms. The optical permittivity is from r²SCAN in VASP.", "check_against_measurements": {"summary": "Barriers for holes were compared with 18 photoemission values from three groups, mostly of simple oxides on GaN. A change of insulator within one group's values was 0.63 eV off, against 1.03 eV for predicting no change, but among the metal oxides alone it was hardly better than predicting no change. Barriers for electrons failed the same check (1.6 eV off, no better than no change), and oxynitrides, the interface's own dipole and the other properties are unchecked.", "properties": {"barrier for holes": {"bar": "missed, with an error in a change of 0.63 eV, where 0.5 was allowed and predicting no change gives 1.03", "least_change_taken_as_resolved": "0.65 eV"}}, "failed": {"barrier for electrons": "an error in a change of 1.63 eV, against a bar of 0.50 and 1.60 for predicting no change"}}, "known_limit": "Against 12 measured cases on GaN and SiC, ten of this method's conduction edges were within about 0.8 eV, as often high as low. MgO's was about 3 eV too low, and that of an oxide of Al and Ti 1.5 eV too high. So a change in the barrier for electrons between insulators was no better than predicting none.", "caveats": ["By our own rule, a cell is partly crystallised if its cations' strongest Bragg peak is over half a perfect crystal's. Glassy ones have 0.15 to 0.4 of it, and some lie between.", "The hybrid's gaps of these glasses can miss those of real films by about 2 eV either way. Silica's is 9.9 eV against a measured 8.9 (Afanas'ev and Stesmans, 2000), and MgO's barriers on GaN are 2.3 eV for holes and 0.1 for electrons, against a measured 1.2 and 2.8 (Supardan and colleagues, 2019)."], "quench_ps": 13.8, "partly_crystallised": false, "density_g_cm3": 5.704, "optical_permittivity_zz": 4.321, "gap_ev": {"r2scan": 2.43, "hse06": 3.23, "dielectric_dependent_pbe0": 3.827, "dielectric_dependent_pbe0_with_vibrations": 3.855}, "cations": {"Al": {"anions_around": 4.125, "median_bond_angstrom": 1.79}, "La": {"anions_around": 6.406, "median_bond_angstrom": 2.474}}, "largest_force_left_ev_angstrom": 0.017, "structure_from_learned_potential": {"lattice_angstrom": [[11.826, 0.0, 0.0], [0.0, 11.826, 0.0], [0.0, 0.0, 11.826]], "sites_fractional": [["O", 0.7383, 0.1007, 0.3976], ["La", 0.5254, 0.4047, 0.872], ["O", 0.2222, 0.3489, 0.1751], ["La", 0.7768, 0.5109, 0.5118], ["La", 0.4005, 0.2513, 0.1813], ["O", 0.2107, 0.0624, 0.994], ["O", 0.4018, 0.0483, 0.2236], ["La", 0.9109, 0.7587, 0.7695], ["O", 0.4031, 0.4671, 0.2692], ["O", 0.8545, 0.161, 0.8798], ["O", 0.0336, 0.8506, 0.6239], ["O", 0.3066, 0.7613, 0.5421], ["N", 0.45, 0.756, 0.2406], ["O", 0.8086, 0.6971, 0.9333], ["Al", 0.9954, 0.49, 0.683], ["La", 0.0791, 0.7007, 0.1579], ["O", 0.9981, 0.5563, 0.5448], ["O", 0.4033, 0.2455, 0.3966], ["La", 0.2164, 0.4181, 0.965], ["La", 0.2008, 0.0064, 0.1803], ["N", 0.5791, 0.9044, 0.3988], ["O", 0.9538, 0.5765, 0.7925], ["La", 0.3192, 0.1693, 0.8522], ["La", 0.5057, 0.086, 0.4581], ["La", 0.0237, 0.3346, 0.2204], ["O", 0.8608, 0.2209, 0.176], ["O", 0.3252, 0.4817, 0.5689], ["La", 0.557, 0.9692, 0.8058], ["O", 0.9243, 0.9382, 0.4502], ["O", 0.2712, 0.2521, 0.6646], ["O", 0.1092, 0.0701, 0.5805], ["O", 0.1353, 0.8143, 0.3237], ["La", 0.7399, 0.2822, 0.3395], ["Al", 0.9851, 0.9895, 0.5795], ["O", 0.7347, 0.0114, 0.1109], ["La", 0.7322, 0.9385, 0.5266], ["La", 0.7293, 0.224, 0.6834], ["O", 0.021, 0.3709, 0.0241], ["O", 0.9883, 0.9685, 0.8632], ["La", 0.3776, 0.6436, 0.6787], ["La", 0.8793, 0.5093, 0.9708], ["O", 0.8938, 0.3782, 0.6678], ["N", 0.562, 0.6041, 0.5441], ["O", 0.0269, 0.7504, 0.9766], ["O", 0.2251, 0.826, 0.0912], ["La", 0.909, 0.0396, 0.2708], ["La", 0.3796, 0.7079, 0.0733], ["O", 0.0986, 0.3278, 0.5054], ["N", 0.3841, 0.307, 0.9869], ["O", 0.517, 0.8581, 0.9953], ["La", 0.1627, 0.8754, 0.9143], ["La", 0.0503, 0.2396, 0.6834], ["La", 0.996, 0.7527, 0.4433], ["O", 0.7631, 0.9255, 0.8376], ["N", 0.8744, 0.0683, 0.6544], ["La", 0.5595, 0.9329, 0.1852], ["O", 0.9133, 0.5706, 0.1592], ["Al", 0.2656, 0.4008, 0.6771], ["La", 0.6222, 0.7025, 0.9252], ["O", 0.1387, 0.2423, 0.8635], ["Al", 0.6329, 0.6694, 0.6648], ["O", 0.9011, 0.7982, 0.2166], ["La", 0.594, 0.4846, 0.1596], ["Al", 0.2559, 0.48, 0.24], ["O", 0.1338, 0.5004, 0.3325], ["La", 0.2438, 0.9163, 0.6424], ["Al", 0.8659, 0.0304, 0.8034], ["La", 0.0246, 0.155, 0.9913], ["Al", 0.8241, 0.6688, 0.2299], ["La", 0.7142, 0.2029, 0.0293], ["La", 0.3293, 0.8376, 0.3716], ["O", 0.233, 0.5708, 0.1212], ["O", 0.7068, 0.4102, 0.0016], ["O", 0.1251, 0.4331, 0.719], ["O", 0.9106, 0.4044, 0.3849], ["La", 0.5974, 0.7029, 0.3689], ["O", 0.7732, 0.7146, 0.6288], ["O", 0.5021, 0.5637, 0.0005], ["La", 0.2139, 0.183, 0.4443], ["O", 0.6124, 0.0593, 0.6302], ["N", 0.0891, 0.143, 0.2804], ["O", 0.3436, 0.4589, 0.7949], ["O", 0.6039, 0.2077, 0.8429], ["Al", 0.0437, 0.45, 0.4454], ["O", 0.3682, 0.9979, 0.7716], ["O", 0.8153, 0.6658, 0.3814], ["O", 0.6028, 0.2773, 0.1882], ["O", 0.3268, 0.0086, 0.4811], ["La", 0.479, 0.4276, 0.4618], ["O", 0.5588, 0.7821, 0.7355], ["O", 0.6545, 0.4761, 0.3456], ["La", 0.8606, 0.8752, 0.0294], ["O", 0.6878, 0.6723, 0.17], ["O", 0.6603, 0.3274, 0.5313], ["O", 0.6219, 0.5667, 0.7775], ["O", 0.261, 0.7661, 0.7858], ["O", 0.0075, 0.9864, 0.1044]]}, "structure_after_r2scan": {"lattice_angstrom": [[11.566, -0.342, -0.232], [-0.342, 12.359, 0.241], [-0.232, 0.241, 11.344]], "sites_fractional": [["O", 0.6993, 0.1104, 0.4225], ["La", 0.5366, 0.4258, 0.8381], ["O", 0.1965, 0.3493, 0.1448], ["La", 0.778, 0.4877, 0.5272], ["La", 0.3658, 0.2335, 0.1648], ["O", 0.2294, 0.092, 0.0562], ["O", 0.4166, 0.0306, 0.2367], ["La", 0.9312, 0.7647, 0.7872], ["O", 0.3856, 0.4415, 0.2639], ["O", 0.8221, 0.1542, 0.8772], ["O", 0.0378, 0.8718, 0.6377], ["O", 0.3138, 0.7796, 0.549], ["N", 0.4512, 0.711, 0.2313], ["O", 0.8474, 0.6904, 0.9634], ["Al", 0.0118, 0.502, 0.689], ["La", 0.0847, 0.7033, 0.1394], ["O", 0.0107, 0.557, 0.541], ["O", 0.4032, 0.2318, 0.3903], ["La", 0.2197, 0.4237, 0.9391], ["La", 0.1864, 0.9965, 0.244], ["N", 0.5769, 0.8727, 0.395], ["O", 0.9907, 0.5931, 0.7955], ["La", 0.355, 0.2021, 0.8223], ["La", 0.4877, 0.0687, 0.432], ["La", 0.9943, 0.3657, 0.2009], ["O", 0.8365, 0.2354, 0.1834], ["O", 0.3117, 0.5124, 0.5401], ["La", 0.501, 0.9151, 0.8058], ["O", 0.9113, 0.9429, 0.4528], ["O", 0.3285, 0.2952, 0.6378], ["O", 0.1008, 0.0911, 0.595], ["O", 0.1284, 0.7924, 0.328], ["La", 0.7107, 0.2837, 0.3415], ["Al", 0.9777, 0.9991, 0.5859], ["O", 0.744, 0.0063, 0.1382], ["La", 0.7122, 0.9207, 0.5474], ["La", 0.6942, 0.185, 0.6772], ["O", 0.996, 0.3641, 0.9894], ["O", 0.0104, 0.0267, 0.8866], ["La", 0.3924, 0.6503, 0.6676], ["La", 0.8654, 0.497, 0.9333], ["O", 0.8965, 0.3993, 0.6905], ["N", 0.5733, 0.5849, 0.5578], ["O", 0.0513, 0.8044, 0.9633], ["O", 0.2503, 0.8385, 0.1142], ["La", 0.8909, 0.0719, 0.2878], ["La", 0.3754, 0.7084, 0.0387], ["O", 0.1182, 0.3503, 0.5371], ["N", 0.3977, 0.3293, 0.9809], ["O", 0.5405, 0.8469, 0.9971], ["La", 0.1943, 0.9364, 0.9388], ["La", 0.0234, 0.246, 0.7057], ["La", 0.9669, 0.7543, 0.4373], ["O", 0.7962, 0.9067, 0.8494], ["N", 0.8646, 0.0665, 0.6579], ["La", 0.564, 0.9247, 0.1879], ["O", 0.9217, 0.5408, 0.148], ["Al", 0.2558, 0.4184, 0.6465], ["La", 0.656, 0.6985, 0.9438], ["O", 0.1583, 0.2402, 0.8587], ["Al", 0.6634, 0.6643, 0.6637], ["O", 0.9069, 0.7583, 0.2125], ["La", 0.5543, 0.4659, 0.1434], ["Al", 0.2443, 0.4695, 0.2203], ["O", 0.1319, 0.4835, 0.3215], ["La", 0.2358, 0.9238, 0.6273], ["Al", 0.8705, 0.0344, 0.8165], ["La", 0.0484, 0.1694, 0.0211], ["Al", 0.83, 0.6286, 0.2132], ["La", 0.694, 0.2127, 0.0215], ["La", 0.3405, 0.8017, 0.3503], ["O", 0.2264, 0.5689, 0.1019], ["O", 0.6882, 0.402, 0.9886], ["O", 0.1332, 0.4336, 0.7354], ["O", 0.9099, 0.3917, 0.3978], ["La", 0.61, 0.6766, 0.3602], ["O", 0.79, 0.7336, 0.6037], ["O", 0.5013, 0.574, 0.9669], ["La", 0.207, 0.2011, 0.4554], ["O", 0.5724, 0.0264, 0.6387], ["N", 0.0869, 0.1575, 0.2883], ["O", 0.3491, 0.4788, 0.7717], ["O", 0.5731, 0.2261, 0.8286], ["Al", 0.0492, 0.4508, 0.4487], ["O", 0.3294, 0.018, 0.7916], ["O", 0.8189, 0.6253, 0.3706], ["O", 0.5793, 0.2649, 0.1816], ["O", 0.2851, 0.0078, 0.4508], ["La", 0.4628, 0.4143, 0.467], ["O", 0.5813, 0.7634, 0.728], ["O", 0.6309, 0.4586, 0.3425], ["La", 0.8693, 0.8865, 0.0504], ["O", 0.6884, 0.632, 0.153], ["O", 0.6534, 0.3276, 0.5483], ["O", 0.7021, 0.5766, 0.7868], ["O", 0.338, 0.7937, 0.822], ["O", 0.0049, 0.9908, 0.1428]]}, "run_times": ["r²SCAN and HSE06 on the channel's crystal in our DFT code (4 atoms): 11 s on 16 vCPUs (Intel Xeon).", "melt, quench and vibrations of the glass with PET-MAD, 6 runs (97 atoms): 1,445 to 1,793 s each on 4 vCPUs (AMD EPYC).", "r²SCAN relaxation of the glass in our DFT code, 6 runs (97 atoms): 278 to 640 s each on 16 vCPUs (AMD EPYC, Intel Xeon).", "levels of the glass in our DFT code, once with HSE06 and twice with dielectric-dependent PBE0, 6 runs (97 atoms): 256 to 972 s each on 16 vCPUs (AMD EPYC, Intel Xeon).", "melt and quench of the insulator on the channel with PET-MAD, 10 runs (276 atoms): 503 to 1,625 s each on 16 vCPUs (AMD EPYC, Intel Xeon).", "r²SCAN relaxation of the stack in our DFT code, 10 runs (366 atoms): 636 to 1,813 s each on 16 vCPUs (Intel Xeon)."]}